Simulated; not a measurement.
{"formula": "CaWO4", "space_group": "I4_1/a", "property": "the thermal expansion, the Grüneisen parameter, and the volume and bulk modulus when warm", "method": {"name": "quasi-harmonic phonons, starting from the crystal as relaxed in r²SCAN", "program": "The DFT code; the learned potential PET-OMAD; the learned potential PET-MAD; the learned potential PET-OMat", "settings": {"functional": "PBEsol", "axes": true}, "run_in": "PBEsol", "by_quantity": ["bulk modulus: PBEsol, Reuss's bound at 300 K, on the crystal relaxed again in that", "Grüneisen parameter: PBEsol, quasi-harmonic to first order, at 300 K, on the crystal relaxed again in that", "heat capacity: PBEsol, quasi-harmonic to first order, at constant pressure, with the electrons' part, if any, at 300 K, on the crystal relaxed again in that", "linear thermal expansion: PBEsol, quasi-harmonic to first order, at 300 K, on the crystal relaxed again in that; a mean over directions", "mean linear thermal expansion: PBEsol, quasi-harmonic to first order, on the crystal relaxed again in that; a mean over directions"], "in_general": "Phonons at a few wavevectors are calculated with the crystal pulled and pushed, after relaxing it in the chosen functional. Grüneisen's relation gives the expansion, at the volume of 0 K. Further anharmonicity and magnetic disorder are left out. For 50 simple crystals at 300 K, PBEsol and r²SCAN were typically 5–10% off measurement, and one time in ten a quarter off (Adachi, 2009; Corruccini and Gniewek, 1961; others). The DFT code gives the forces and stresses. Our own scripts take the compliance and the phonons by finite differences, and sum over the modes. Learned potentials, on structures that they relaxed, usually guide the choice of wavevectors and swelling.", "caveats": ["Learned potentials only chose its wavevectors and screened its stability.", "Here the full approximation takes each frequency as a straight line in the strain. In our test on seven cubic crystals, a fifth to a third of its rise over the first-order value came from that simplification.", "This first-order formula was chosen here over the full quasi-harmonic one because it matched measured expansions better, and this crystal may have been among those compared."]}, "caution": "Some of these results are doubtful; see the notes after them.", "values": {"mean_linear_thermal_expansion_at_300_K_by_PBEsol_in_10⁻⁶/K": 12.5, "mean_linear_thermal_expansion_from_300_to_1000_K_by_PBEsol_in_10⁻⁶/K": 13.8, "mean_Grüneisen_parameter_at_300_K_by_PBEsol": 1.21, "thermal_pressure_coefficient_at_300_K_by_PBEsol_in_MPa/K": 2.94, "Reuss_bulk_modulus_at_300_K_by_PBEsol_in_GPa": "76.2 (and 81.1 at 0 K without vibrations)", "heat_capacity_at_constant_pressure_at_300_K_by_PBEsol_in_J/(K·mol_of_atoms)": 19.2, "volume_at_300_K_with_vibrations_by_PBEsol_in_Å³_per_atom": "12.98 (and 12.79 without them)", "mean_linear_thermal_expansion_at_300_K_in_the_full_quasi-harmonic_approximation_by_PBEsol_in_10⁻⁶/K": 13.3, "share_of_the_positive_part_of_the_expansion_at_300_K_that_modes_with_a_negative_Grüneisen_parameter_cancel_by_PBEsol_in_%": 4, "thermal_expansion_along_a_at_300_K_by_PBEsol_in_10⁻⁶/K": 10.4, "thermal_expansion_along_b_at_300_K_by_PBEsol_in_10⁻⁶/K": 10.4, "thermal_expansion_along_c_at_300_K_by_PBEsol_in_10⁻⁶/K": 16.6, "lowest_thermal_expansion_in_any_direction_at_300_K_by_PBEsol_in_10⁻⁶/K": 10.4, "highest_thermal_expansion_in_any_direction_at_300_K_by_PBEsol_in_10⁻⁶/K": 16.6}, "structure": {"origin_choice": 2, "cell": {"a": 5.241, "c": 11.345}, "sites": [["Ca", "4a", 0, 0.25, 0.125], ["W", "4b", 0, 0.25, 0.625], ["O", "16f", 0.1539, 0.0086, 0.7109]], "relaxed_in": "r²SCAN", "starting_structure": "a measured one from the Crystallography Open Database"}, "notes_on_the_results": {"notes": ["Thermal expansion, quasi-harmonic to first order, in the DFT code with PBEsol, after relaxing the crystal again in that method, to 12.79 Å³ per atom. The phonons are frozen waves at 3 special wavevectors, in supercells of up to 24 atoms, with the crystal pulled and pushed by up to 0.8%. As a check, a set that samples the zone more coarsely (2 special wavevectors, in supercells of up to 24 atoms) gives a mean coefficient of 12.7 × 10⁻⁶/K and a mean Grüneisen parameter of 1.23. Along an axis the two sets differ by up to 1.0. Both sets were chosen by the learned potentials PET-OMAD and PET-MAD, which give 11.5 and 10.9 × 10⁻⁶/K for the mean coefficient, on structures that the potentials relaxed and DFT didn't.", "At 300 K the mean linear coefficient is 12.5 × 10⁻⁶/K: 10.4 across c and 16.6 along c. The mean coefficient is 6.5 at 100 K, 10.9 at 200 K, 13.2 at 400 K, 13.6 at 500 K, 14.0 at 700 K and 14.2 at 1000 K, and averages 13.8 from 300 to 1000 K. By 1300 K its length along an axis has changed by over 1.7%, beyond which this first-order theory isn't trusted. At face value, and if the crystal stays solid, it gives 14.3 at 1300 K. The modes and the stiffness are kept as at 0 K, so a real crystal's coefficient usually rises further when hot.", "At 300 K the coefficient is the mean Grüneisen parameter, 1.21, times the heat capacity, 2.44 J/(K cm³), over three times the bulk modulus, 78.5 GPa by Reuss's bound, all at the volume that zero-point motion gives at 0 K. The first two multiply to the thermal pressure coefficient, by which the pressure rises at fixed volume: 2.94 MPa/K. The full quasi-harmonic approximation, which lets the crystal soften as it swells, gives 13.3 × 10⁻⁶/K, and in insulators tends to overshoot. Here the full approximation takes each frequency as a straight line in the strain. In our test on seven cubic crystals, a fifth to a third of its rise over the first-order value came from that simplification.", "The lowest third of the modes, at 127 cm⁻¹ on average and with 41% of their kinetic energy on W, have a Grüneisen parameter of 1.19, and add 5.2 × 10⁻⁶/K to the mean coefficient. For the middle third (279 cm⁻¹, 76% on O) those are 1.52 and 5.9, and for the highest (685 cm⁻¹, 93% on O) 0.64 and 1.3. In the coarser set of wavevectors the parameters differ from these by up to 0.07, and the frequencies by up to 2%. Modes with a negative Grüneisen parameter cancel 4% of what the rest adds. In the coarser set that share is 4%.", "If the cell were held, the thermal pressure would grow by 2.88 across c and 3.03 along c, in MPa/K. The compliances that turn that into strain, at the volume of 0 K, are S₁₁ + S₁₂ = 5.88, S₁₃ = −2.13 and S₃₃ = 9.52 per TPa.", "Zero-point motion changes the static crystal's volume by +0.80%, and warming to 300 K by a further +0.70%, which makes 12.98 Å³ per atom. That takes the bulk modulus from the static crystal's 81.1 GPa to 76.2. The heat capacity at 300 K is 19.0 J/(K·mol of atoms) at constant volume, and 19.2 at constant pressure.", "The calculated modes' frequencies follow, in cm⁻¹ at the volume of 0 K, with each one's Grüneisen parameter under an even pressure in brackets. At the zone-boundary point q = (0, 0, 1), which stands for 25.0% of the zone: 2 × 50 (1.35), 2 × 72 (−0.14), 2 × 84 (1.70), 2 × 149 (−0.40), 2 × 169 (1.89), 2 × 196 (1.92), 2 × 200 (1.49), 2 × 207 (3.42), 2 × 217 (0.90), 2 × 333 (0.51), 2 × 335 (1.79), 2 × 361 (1.03), 2 × 392 (0.88), 2 × 417 (1.19), 2 × 768 (0.27), 2 × 800 (0.27), 2 × 850 (0.22), 2 × 903 (0.20). At q = (1/2, 0, 1/2), which stands for 50.0% of the zone: 46 (−2.14), 64 (1.52), 84 (2.23), 99 (1.27), 108 (0.86), 112 (1.83), 149 (0.75), 152 (1.46), 166 (2.24), 168 (2.30), 189 (−0.35), 192 (2.05), 194 (3.02), 213 (1.48), 219 (1.74), 235 (1.94), 244 (2.48), 266 (0.71), 280 (1.54), 312 (0.76), 314 (1.49), 352 (0.99), 353 (1.29), 376 (0.70), 389 (1.03), 399 (0.98), 407 (1.01), 408 (1.03), 768 (0.23), 775 (0.23), 784 (0.23), 798 (0.22), 813 (0.28), 876 (0.25), 900 (0.17), 908 (0.22). At q = (1/2, 1/2, 0), which stands for 25.0% of the zone: 2 × 72 (0.61), 2 × 95 (0.84), 2 × 103 (1.49), 2 × 155 (1.55), 2 × 178 (2.20), 2 × 187 (0.70), 2 × 201 (1.04), 2 × 217 (2.79), 2 × 262 (2.37), 2 × 300 (1.43), 2 × 334 (1.16), 2 × 370 (0.97), 2 × 378 (0.77), 2 × 403 (0.91), 2 × 777 (0.24), 2 × 792 (0.18), 2 × 834 (0.26), 2 × 906 (0.21). Here q is in the reciprocal axes of the conventional cell.", "In DFT the crystal is stable at the wavevectors that were calculated, near the volume that zero-point motion gives it, and hasn't been tested elsewhere. It is stable throughout the zone in the learned potentials PET-OMAD, PET-MAD and PET-OMat, on structures that the potentials relaxed and DFT didn't. Left out are defects, melting and other changes of phase, and any anharmonicity beyond the modes' shift with strain."]}, "run_times": {"this_calculation": ["PBEsol single point, 146 runs: from 2 s (12 atoms, 75 k-points) to 38 s (24 atoms, 36 k-points) on 4 vCPUs, summing to 48 min.", "PBEsol relaxation (12 atoms, 75 k-points, 5 steps): 23 s on 4 vCPUs (Intel Xeon).", "The learned potential PET-OMAD, relaxation, and quasi-harmonic phonons in supercells (12-atom unit cell): 88 s on 4 vCPUs (AMD EPYC).", "The learned potential PET-MAD, relaxation, and quasi-harmonic phonons in supercells (12-atom unit cell): 2.1 min on 4 vCPUs (AMD EPYC).", "The learned potential PET-OMat, relaxation, and quasi-harmonic phonons in supercells (12-atom unit cell): 87 s on 4 vCPUs (AMD EPYC).", "Together these used 3.6 vCPU-hours."]}}